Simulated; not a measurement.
{"formula": "BaSbTeO6", "space_group": "P312", "property": "band gap", "method": {"name": "HSE06, without phonons or spin–orbit coupling", "program": "dft", "known_error": "We have no test on such magnets, and in our tests on 44 magnetic insulators of 3d metals HSE06 missed the measured gap by 0.7 eV on average."}, "notes": ["The least direct gap is taken within one spin.", "HSE06's band edges were sought on its k-mesh, at points where the ground state's bands lie at or near their edges, and where its own levels pointed to a narrower gap. So a place that symmetry doesn't fix is usually taken from those bands, and is only rough.", "HSE06 with spin–orbit coupling isn't set up here for magnets.", "Spin–orbit coupling, which is left out, may change this gap.", "Coordinates of k are in the reciprocal axes of the conventional cell.", "The remaining notes are on the crystal's structure and ground state.", "Without a U, r²SCAN can turn an insulating oxide or halide with moments into a metal.", "r²SCAN can give a metal moments that are too large, or that the real one lacks, and can choose the wrong order.", "By the formula's charges, its Sb or Te has a partly filled s shell, so in the real crystal those ions may split into two valences, and have no moments. In our tests the lowest forms of BaBiO₃, SrBiO₃ and BiO₂ had two Bi sites and no moments."], "caution": "Some of these results are doubtful; see the notes after them.", "values": {"band_gap_eV": 0.06, "gap_type": "between opposite spins", "valence_top_at": "H", "conduction_bottom_at": "Γ", "least_direct_gap_eV": 3.31, "least_direct_gap_at": "near k = (0.33, 0.33, 0.25)", "band_gap_with_spin_orbit_eV": null, "sizes_of_the_largest_moments_within_atomic_spheres_μB": {"Te": 0.14, "O": 0.12}}, "structure": {"cell": {"a": 5.444, "c": 5.76}, "sites": [["Ba", "1a", 0, 0, 0], ["Sb", "1d", "1/3", "2/3", 0.5], ["Te", "1f", "2/3", "1/3", 0.5], ["O", "6l", 0.0079, 0.3901, 0.6963]], "relaxed_in": "r²SCAN", "starting_structure": "a calculated one from the Alexandria database"}, "ground_state": {"method": "r²SCAN", "program": "dft", "energy_above_hull_meV_per_atom": 130, "band_gap_eV": 0.0, "band_gap_with_spin_orbit_eV": 0.0, "magnetic_order": "ferromagnetic", "kind_of_order_is_decided_in_this_method": false}, "notes_on_the_results": {"notes": ["The valence top is in the majority spin, and the conduction bottom in the other.", "HSE06's run for the gap ends with other moments than the ground state's: the net moment per formula unit goes from 0.66 to 1.00 μB.", "The remaining notes are on the crystal's structure and ground state.", "The magnetic order is undecided, since no order with opposed spins was tried."]}, "run_times": {"this_property": ["HSE06 single point with band energies (9 atoms, 5×5×5 k-mesh, bands at 4 k-points, spin-polarised): 65 s on 16 vCPUs (AMD EPYC)."]}}